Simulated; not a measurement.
{"formula": "YbMgCdP2", "space_group": "P3m1", "property": "refractive index and optical absorption", "method": {"name": "r²SCAN by independent particles, moved to HSE06's gap, without excitons, local fields, phonons or spin–orbit coupling", "program": "dft", "known_error": "We have no test on compounds of ytterbium, and in our tests on 54 other crystals with direct gaps over 1.2 eV, it missed the refractive index measured below the gap by 3% on average."}, "notes": ["The onsets share the error of HSE06's gap. In our tests on two compounds of divalent ytterbium, HSE06's gap without spin–orbit coupling was 0.3 and 0.85 eV narrower than the measured one.", "HSE06 puts ytterbium's filled 4f levels too high, so a gap that starts from them is too narrow, and far too narrow with the coupling.", "The remaining notes are on the crystal's structure and ground state.", "r²SCAN binds trivalent Yb too weakly, by about 0.6 eV for each Yb atom beyond its usual error, and divalent YbCl₂ by 0.4, in our tests against measurement.", "r²SCAN puts ytterbium's filled 4f states too high, so the real gap may be much wider than r²SCAN's.", "With spin–orbit coupling a gap in r²SCAN is usually too narrow, so it needn't be nearer the real one than the gap without."], "caution": "Some of these results are doubtful; see the notes after them.", "structure": {"cell": {"a": 4.239, "c": 6.842}, "sites": [["Yb", "1a", 0, 0, 0], ["Mg", "1b", "1/3", "2/3", 0.3657], ["Cd", "1c", "2/3", "1/3", 0.6389], ["P", "1b", "1/3", "2/3", 0.764], ["P", "1c", "2/3", "1/3", 0.2446]], "relaxed_in": "r²SCAN", "starting_structure": "a calculated one from the Open Quantum Materials Database"}, "values": {"refractive_index_at_long_wavelengths": 3.22, "electronic_permittivity": 10.4, "refractive_index_at_589_nm": 3.0, "refractive_index_at_589_nm_by_polarisation": {"across c": 2.83, "along c": 3.34}, "birefringence_at_long_wavelengths": 0.28, "birefringence_at_589_nm": 0.506, "abbe_number": null, "onset_of_direct_absorption_at_1_per_μm_eV": 1.47, "onset_above_band_gap_eV": 0.22, "onset_of_direct_absorption_at_10_per_μm_eV": 1.53, "direct_absorption_at_589_nm_per_μm": 21, "efficiency_of_an_ideal_solar_cell_0.5_μm_thick_by_direct_absorption_percent": 26.3}, "ground_state": {"method": "r²SCAN", "program": "dft", "energy_above_hull_meV_per_atom": 0, "magnetic_order": "none"}, "notes_on_the_results": {"notes": ["The shift to HSE06's gap, of 1.21 eV, is probably set by d or f levels. It would then be false for the other transitions, and this spectrum far from the real one.", "Every transition is moved up by 1.21 eV, which makes the least direct gap 1.47 eV, as in HSE06. The band gap in HSE06 is 1.26 eV, and without phonons nothing is absorbed between the two.", "The transition across r²SCAN's least direct gap, at M, is weak: its Kane energy 2|p|²/m is 0.19 eV, as a mean over polarisations (0.28 across c and 0.00 along c). That is summed over the 2 transitions within about 0.03 eV of the lowest. No transition at that point up to 3.0 eV higher has a mean Kane energy of 1 eV. But absorption is strong just above that gap, so the transition across the least direct gap doesn't describe the edge.", "Some polarisation reaches 1 per μm at 1.47 eV, and at 1.59 eV all of them do, a spread of 0.11 eV. By axis, it is first reached at 1.47 eV across c and 1.59 eV along c.", "Up to 8 eV, the mean ε₂, smoothed by 0.1 eV, has peaks of 8.9 at 1.7 eV and 17 at 5.0 eV.", "Light of 589 nm lies above the direct gap, so the index there is the real part of a complex one, which we haven't tested and which can change fast with the wavelength. The mean index doesn't rise from 656 nm to 486, where it is 3.16 and 2.84, so it has no Abbe number.", "The mean indices, the absorption, its onsets and the efficiency are from n and k averaged over the three principal polarisations, whose permittivities are the eigenvalues of the complex tensor. The electronic permittivity is the mean of those eigenvalues in the static limit, and so needn't be the mean index squared. At 589 nm the three polarisations have indices of 2.83, 2.83 and 3.34, and coefficients 4πk/λ of 26, 26 and 11 per μm. Where the polarisations differ much, a real film or powder can be far from their mean, depending on its grains' size and orientation.", "Sunlight (AM1.5G) offers 37.2 mA/cm² above the band gap of 1.26 eV, of which a film 500 nm thick on a mirror, with no reflection at its front, absorbs 29.9 by direct transitions. With only the radiative loss of a perfect absorber with that gap, a film's efficiency would be 26.3%. That is as uncertain as the absorption near the edge.", "The shift exceeds the gap that it corrects, so the strength of the absorption near the edge is uncertain. r²SCAN misplaces the f levels of Yb, so the transitions from or to them are unreliable.", "Spin–orbit coupling, which is left out, narrows the least direct gap by 0.32 eV, and may move the onsets by as much. A solar cell's efficiency could be far from this one."]}, "run_times": {"this_property": ["HSE06 single point with band energies (5 atoms, 196 k-points, bands at 5 k-points): 66 s on 16 vCPUs (Intel Xeon).", "r²SCAN single point with independent-particle optics (5 atoms, 375 k-points, 58 bands, k·p interpolation between the k-points): 31 s on 4 vCPUs (Intel Xeon).", "r²SCAN single point with independent-particle optics (5 atoms, 375 k-points, 1 k-point for the optics, 12 empty bands): 18 s on 4 vCPUs (Intel Xeon).", "Together these used 21 vCPU-minutes."]}}